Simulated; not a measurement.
{"property": "energy of a planar fault", "host": "CuBe", "host_structure": "B2", "fault": "antiphase boundary on (1 1 0), with a shift of 1/2[1 -1 1]", "series": ["The antiphase boundary on (1 1 0), with a shift of 1/2[1 -1 1] in B2 crystals", "Planar faults in B2 CuBe"], "definition": "The energy is the excess over the perfect crystal, for each unit of the fault's area.", "method": "r²SCAN, with plane waves and PAW, in a periodic cell of 26 atoms with no vacuum, and one fault in its 25 Å. The learned potential PET-MAD relaxed 4 shaken starts, and 4 in cells doubled in the plane. r²SCAN relaxed the ideal structure, the potential's lowest and a shake of the best, with the atoms and the cell's third vector free. No atom was added or removed. The plane waves faded out smoothly about a cutoff of 450 eV, with Gaussian smearing of 0.2 eV, and energies are taken to zero width. It was relaxed on 15×11×2 (generalised) k-points, and its energy is on 30×22×4 (generalised). The DFT code's search for lower electronic states ran on each final structure, and included magnetic ones. PBEsol, RPBE and LDA repeated it as single points on r²SCAN's structures, at 360, 360 and 360 eV. The structures were scaled by 0.997 for PBEsol, 1.018 for RPBE and 0.985 for LDA, which brings the pure host to that functional's own volume. There is no spin–orbit coupling, and no vibration or temperature. Neighbours are listed out to 2.82 Å, or to 1.22 times the nearest one's distance if that is more.", "known_errors": "This method missed its check against measurements. On 15 faults in eight ordered metals the median error was 41% (57 mJ/m²), 13 were too high, seven of them twofold or more, and only 52 of 75 pairs were in the right order. Cells half as long again moved 14 faults' energies by 1.2 mJ/m² (0.5%) on average, and at most by 9 (2.5%). A search with about three times the starts changed none of 19 boundaries drawn at random. A metal's expansion is an estimate, corrected by the finer mesh's stress and a guessed stiffness, and can differ by 0.05 Å from its relaxed structure's.", "fault_energy_mJ_per_m2": {"r2SCAN": 293, "PBEsol": 321, "RPBE": 287, "LDA": 345}, "agreement": "The methods agree on the sign. They span 58, or 19% of their mean size.", "at_the_fault_r2SCAN": {"energy_for_each_cell_of_the_plane_meV": 185.0, "area_of_that_cell_ang2": 10.1, "on_the_coarser_mesh_mJ_per_m2": 289, "expansion_along_the_normal_ang": 0.06, "nearest_inequivalent_atoms": [{"element": "Be", "height_ang": -2.94, "neighbours_ang": "2 Cu at 2.290, 2 Cu at 2.300, 4 Cu at 2.315, 2 Be at 2.651, 2 Be at 2.673, 2 Be at 2.722", "bader_charge_e": 1.46}, {"element": "Cu", "height_ang": -2.89, "neighbours_ang": "4 Be at 2.315, 2 Be at 2.325, 2 Be at 2.336, 2 Cu at 2.621, 2 Cu at 2.673, 2 Cu at 2.691", "bader_charge_e": -1.37}, {"element": "Cu", "height_ang": -1.08, "neighbours_ang": "2 Be at 2.290, 4 Be at 2.317, 2 Cu at 2.451, 2 Cu at 2.621, 2 Cu at 2.673, 2 Be at 2.720", "bader_charge_e": -1.26}, {"element": "Be", "height_ang": -0.98, "neighbours_ang": "2 Be at 2.288, 4 Cu at 2.317, 2 Cu at 2.336, 2 Be at 2.673, 2 Cu at 2.720, 2 Be at 2.722", "bader_charge_e": 1.2}, {"element": "Be", "height_ang": 0.88, "neighbours_ang": "2 Be at 2.288, 4 Cu at 2.317, 2 Cu at 2.336, 2 Be at 2.673, 2 Cu at 2.720, 2 Be at 2.722", "bader_charge_e": 1.2}, {"element": "Cu", "height_ang": 0.98, "neighbours_ang": "2 Be at 2.290, 4 Be at 2.317, 2 Cu at 2.451, 2 Cu at 2.621, 2 Cu at 2.673, 2 Be at 2.720", "bader_charge_e": -1.26}, {"element": "Cu", "height_ang": 2.79, "neighbours_ang": "4 Be at 2.315, 2 Be at 2.325, 2 Be at 2.336, 2 Cu at 2.621, 2 Cu at 2.673, 2 Cu at 2.691", "bader_charge_e": -1.37}, {"element": "Be", "height_ang": 2.84, "neighbours_ang": "2 Cu at 2.290, 2 Cu at 2.300, 4 Cu at 2.315, 2 Be at 2.651, 2 Be at 2.673, 2 Be at 2.722", "bader_charge_e": 1.46}, {"element": "Be", "height_ang": 4.7, "neighbours_ang": "4 Cu at 2.315, 4 Cu at 2.324, 2 Be at 2.651, 2 Be at 2.673, 2 Be at 2.678", "bader_charge_e": 1.44}, {"element": "Cu", "height_ang": 4.71, "neighbours_ang": "2 Be at 2.300, 2 Be at 2.310, 4 Be at 2.315, 4 Cu at 2.671, 2 Cu at 2.691", "bader_charge_e": -1.47}]}, "starts_on_the_coarser_mesh_r2SCAN": [{"start": "the ideal structure", "atoms": 26, "energy_mJ_per_m2": 289, "sideways_move_from_the_ideal_ang": 0.0, "ended": "as the one given"}, {"start": "the potential's lowest", "atoms": 26, "energy_mJ_per_m2": 283, "sideways_move_from_the_ideal_ang": 0.28}, {"start": "a shake of the best", "atoms": 26, "energy_mJ_per_m2": 289, "sideways_move_from_the_ideal_ang": 0.05}], "perfect_crystal_r2SCAN": {"space_group": "Pm-3m (221)", "unstrained_cell_to_which_the_indices_refer": {"a_ang": 2.673, "b_ang": 2.673, "c_ang": 2.673, "alpha": 90.0, "beta": 90.0, "gamma": 90.0}, "bulk_modulus_at_fixed_shape_and_sites_GPa": 154, "atoms": [{"element": "Cu", "neighbours_ang": "8 Be at 2.315, 6 Cu at 2.673", "bader_charge_e": -1.45}, {"element": "Be", "neighbours_ang": "8 Cu at 2.315, 6 Be at 2.673", "bader_charge_e": 1.45}]}, "structure_r2SCAN": {"space_group": "Cmmm (65)", "cell_ang": [[2.673, 0.0, 0.0], [0.0, 3.78, 0.0], [-1.336, 0.0, 24.627]], "atoms_ang": ["Cu 0.000 1.890 0.989", "Be 1.336 0.000 0.988", "Cu 0.000 0.000 2.879", "Be 1.336 1.890 2.877", "Cu 0.000 1.890 4.766", "Be 1.336 0.000 4.768", "Cu 0.000 0.000 6.653", "Be 1.336 1.890 6.666", "Cu 0.000 1.890 8.568", "Be 1.336 0.000 8.525", "Cu 0.000 0.000 10.384", "Be 1.336 1.890 10.483", "Cu 1.336 0.000 12.439", "Be 0.000 1.890 12.340", "Cu 1.336 1.890 14.256", "Be 0.000 0.000 14.298", "Cu 1.336 0.000 16.171", "Be 0.000 1.890 16.158", "Cu 1.336 1.890 18.057", "Be 0.000 0.000 18.055", "Cu 1.336 0.000 19.944", "Be 0.000 1.890 19.946", "Cu 1.336 1.890 21.835", "Be 0.000 0.000 21.835", "Cu 1.336 0.000 23.725", "Be 0.000 1.890 23.725"]}, "run_times": ["r²SCAN relaxation of the perfect crystal, in the DFT code (2 atoms): 13 s on 8 vCPUs (AMD EPYC).", "a search of a boundary's structures on the learned potential PET-MAD (26 atoms): 35 s on 16 vCPUs (Intel Xeon).", "r²SCAN relaxation of a fault, with single points of it and of the perfect crystal, in the DFT code (26 atoms): 1,735 s on 16 vCPUs (Intel Xeon).", "PBEsol search for the perfect crystal's volume, in the DFT code (2 atoms): 5 s on 8 vCPUs (AMD EPYC 9755).", "PBEsol single points on r²SCAN's structures, in the DFT code (26 atoms): 289 s on 16 vCPUs (Intel Xeon 6975P-C).", "RPBE search for the perfect crystal's volume, in the DFT code (2 atoms): 7 s on 8 vCPUs (AMD EPYC 9755).", "RPBE single points on r²SCAN's structures, in the DFT code (26 atoms): 137 s on 16 vCPUs (AMD EPYC 9R45).", "LDA search for the perfect crystal's volume, in the DFT code (2 atoms): 15 s on 8 vCPUs (AMD EPYC 9755).", "LDA single points on r²SCAN's structures, in the DFT code (26 atoms): 214 s on 16 vCPUs (AMD EPYC 9755)."]}